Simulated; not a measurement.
{"formula": "Ti2Ta4C3S3", "space_group": "C2/c", "property": "Bader charges", "method": {"name": "r²SCAN, with Bader's analysis of the density", "program": "our DFT code", "known_error": "In our tests on over 100 crystals, our DFT code's and VASP's mean charges of an element differed by 0.01 e in the median, and by about 0.3 e at most, in perchlorates, where our DFT code's match a calculation with all the electrons."}, "notes": ["A Bader charge is not an oxidation state: in a salt it's usually smaller, and in an alloy it also counts how the atoms share the space.", "Our own script averages the atoms' charges, and gives any maximum of the density on a bond between two like atoms of a non-metal or metalloid to those atoms.", "Electrons between the atoms, as in an electride, count as an atom's unless the density has a maximum there.", "The values leave out spin–orbit coupling."], "structure": {"cell": {"a": 9.851, "b": 5.695, "c": 11.811, "beta": 106.17}, "sites": [["Ti", "8f", 0.0503, 0.0822, 0.9041], ["Ta", "8f", 0.1147, 0.415, 0.0942], ["Ta", "8f", 0.2195, 0.4175, 0.4058], ["C", "4c", 0.25, 0.25, 0], ["C", "8f", 0.0817, 0.2455, 0.5], ["S", "4e", 0, 0.5868, 0.25], ["S", "8f", 0.1649, 0.0818, 0.2499]], "relaxed_in": "r²SCAN", "starting_structure": "a calculated one from the Open Quantum Materials Database"}, "values": {"mean_charges_e": {"Ti": 1.59, "Ta": 1.7, "C": -2.02, "S": -1.31}, "mean_basin_volumes_Å3": {"Ti": 8.9, "Ta": 12.1, "C": 12.0, "S": 19.0}}, "ground_state": {"method": "r²SCAN", "program": "our DFT code", "energy_above_hull_meV_per_atom": 51, "magnetic_order": "none"}, "run_times": {"this_property": ["Our DFT code, r²SCAN single point with Bader charges (24 atoms, 288 k-points): 60 s on 16 vCPUs (Intel Xeon)."]}}